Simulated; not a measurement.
{"formula": "AgCu3S2", "space_group": "Ibam", "property": "relaxed structure and formation energy", "method": {"name": "r²SCAN", "program": "dft", "known_error": "On compounds other than oxides and halides in our tests, it missed measured formation enthalpies by 0.06 eV per atom and volumes by 1.6% on average. Its competing phases and elements may have used any of our builds. Put on one zero, their energies agreed within 0.13 meV per atom in nine of ten, but about one magnetic run in fifty ended in another state."}, "notes": ["A learned potential took the relaxation's first steps, and DFT finished it. No distortion of lower symmetry was looked for, except any that an order of spins or orbitals brings, so the crystal may be unstable against one.", "The hull is built from a list of measured and predicted phases of these elements, in the same method. Most of those were relaxed by a learned potential and then loosely by DFT, which in a few left the potential's cell as it was.", "In our tests the cohesive energies of 22 transition metals missed by 0.4 eV per atom on average, and a compound carries its elements' errors in proportion.", "A label such as Cu1 counts that element's sites, in the structure's order.", "The formation energy is relative to fcc Ag, fcc Cu and orthorhombic S₈.", "Our list of phases has no other structure of this formula, so none was compared.", "r²SCAN puts Cu's and Ag's filled d levels too high, so such a compound's gap is typically 0.6 to 1.1 eV too narrow, and can close."], "structure": {"cell": {"a": 7.308, "b": 9.159, "c": 6.811}, "sites": [["Ag", "4a", 0, 0, 0.25], ["Cu", "4d", 0.5, 0, 0], ["Cu", "8e", 0.25, 0.25, 0.25], ["S", "8j", 0.2428, 0.1091, 0]], "relaxed_in": "r²SCAN", "before_relaxation": {"source": "a calculated one from the Alexandria database", "space_group": "Ibam", "cell": {"a": 7.416, "b": 9.327, "c": 6.779}, "sites": [["Ag", "4a", 0, 0, 0.25], ["Cu", "4d", 0.5, 0, 0], ["Cu", "8e", 0.25, 0.25, 0.25], ["S", "8j", 0.2439, 0.1074, 0]]}}, "values": {"formation_energy_eV_per_atom": -0.131, "energy_above_hull_meV_per_atom": 92, "cohesive_energy_eV_per_atom": 3.54, "band_gap_eV": 0.95, "gap_is_direct": false, "least_direct_gap_eV": 1.16, "density_g_per_cm3": 5.28, "volume_Å3_per_atom": 19.0, "magnetic_order": "none", "dimensions_of_bonding": 3, "is_polar": false, "nearest_neighbours_Å": {"Cu–S": 2.13, "Ag–S": 2.65}, "neighbours": {"Ag": "4 S at 2.65 Å and 4 Cu at 2.93 Å", "Cu1": "2 S at 2.13 Å (180° apart)", "Cu2": "2 S at 2.14 Å (180° apart) and 2 Ag at 2.93 Å", "S": "3 Cu (1 at 2.13 and 2 at 2.14 Å) and 2 Ag at 2.65 Å [distorted SCu₃Ag₂ square pyramid]"}, "shortest_distances_of_other_pairs_Å": {"Cu–Cu": 3.39, "Ag–Ag": 3.41}, "lowest_mixture_of_other_formulas": [{"formula": "Cu3S2", "space_group": "P-42_1m", "share_of_atoms": 0.833, "formation_energy_eV_per_atom": -0.267, "structure_is_by_analogy": true}, {"formula": "Ag", "share_of_atoms": 0.167}], "energy_above_that_mixture_meV_per_atom": 92}, "notes_on_the_results": {"notes": ["Through its 4 S, Ag shares edges with 2 Ag. That count leaves out Cu.", "No moments survive from a start with parallel spins.", "The band gap is indirect, from the zone-boundary point k = (0.5, 0.5, 0) to Γ. The least direct gap lies at Γ. Here k is in the reciprocal axes of the conventional cell."]}, "run_times": {"relaxation_and_ground_state": ["The learned potential PET-MAD, first guess at the structure, which DFT may not use (12 atoms): 20 s on 4 vCPUs (AMD EPYC).", "r²SCAN single point, 2 runs (12 atoms): 13 s (45 k-points, spin-polarised) and 19 s (6×6×6 k-mesh) on 4 vCPUs (AMD EPYC).", "r²SCAN relaxation (12 atoms, 96 k-points, 6 steps): 11 s on 16 vCPUs (AMD EPYC).", "r²SCAN single point (12 atoms, 192 k-points): 15 s on 4 vCPUs (AMD EPYC).", "r²SCAN single point with band energies (12 atoms, 5×5×5 k-mesh, bands at 96 k-points): 9 s on 16 vCPUs (AMD EPYC).", "r²SCAN single point with band energies (12 atoms, 5×5×5 k-mesh, bands at 9 k-points): 13 s on 4 vCPUs (AMD EPYC).", "Together these used 11 vCPU-minutes."]}}